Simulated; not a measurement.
{"formula": "Rb2Li2PuO4", "space_group": "C2/m", "property": "Bader charges", "method": {"name": "r²SCAN+U (U = 1 eV on Pu), with Bader's analysis of the density", "program": "our DFT code", "known_error": "In our tests on over 100 crystals, our DFT code's and VASP's mean charges of an element differed by 0.01 e in the median, and by about 0.3 e at most, in perchlorates, where our DFT code's match a calculation with all the electrons."}, "notes": ["Sites are numbered by element in the order of the structure's list, and are given only where an element's atoms differ by 0.05 e or more.", "A Bader charge is not an oxidation state: in a salt it's usually smaller, and in an alloy it also counts how the atoms share the space.", "Our own script averages the atoms' charges, and gives any maximum of the density on a bond between two like atoms of a non-metal or metalloid to those atoms.", "The values leave out spin–orbit coupling.", "The remaining notes are on the crystal's structure and ground state.", "With spin–orbit coupling a gap in r²SCAN+U is usually too narrow, so it needn't be nearer the real one than the gap without.", "r²SCAN+U can choose the wrong magnetic order, or give one to a crystal that really has none."], "caution": "The crystal's structure or ground state is in some doubt; see the notes after the results.", "structure": {"cell": {"a": 12.5, "b": 3.52, "c": 6.605, "beta": 110.42}, "sites": [["Rb", "4i", 0.1417, 0, 0.5692], ["Li", "4i", 0.3175, 0, 0.0184], ["Pu", "2a", 0, 0, 0], ["O", "4i", 0.1891, 0, 0.1251], ["O", "4i", 0.4803, 0, 0.2057]], "relaxed_in": "r²SCAN+U (U = 1 eV on Pu)", "starting_structure": "a calculated one from the Alexandria database"}, "values": {"mean_charges_e": {"Rb": 0.82, "Li": 0.87, "Pu": 2.32, "O": -1.42}, "charges_of_unlike_sites_e": {"O1": -1.47, "O2": -1.38}, "mean_basin_volumes_Å3": {"Rb": 23.8, "Li": 2.9, "Pu": 16.3, "O": 16.7}}, "ground_state": {"method": "r²SCAN+U", "program": "our DFT code", "energy_above_hull_meV_per_atom": 0, "magnetic_order": "antiferromagnetic"}, "notes_on_the_results": {"notes": ["The remaining notes are on the crystal's structure and ground state.", "The ground state's moments on plutonium are the spins alone, without the orbital moments that spin–orbit coupling brings. The real moments on plutonium, and their order, may be quite different, or they may vanish."]}, "run_times": {"this_property": ["Our DFT code, r²SCAN+U single point with Bader charges (18 atoms, 144 k-points, spin-polarised): 49 s on 16 vCPUs (Intel Xeon)."]}}